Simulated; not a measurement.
{"formula": "KSmHP3O10", "space_group": "P-1", "property": "band gap", "method": {"name": "HSE06, without phonons or spin–orbit coupling", "program": "our DFT code"}, "notes": ["Real 4f levels can lie within the gap, and absorb light below it.", "Coordinates of k are in the reciprocal axes of the conventional cell.", "The remaining notes are on the crystal's structure and ground state.", "Sm is calculated as trivalent, with its 4f electrons held in the core, so their moment and levels are left out. Its PAW file is pslibrary's, regenerated with an added f projector that was set by agreement with VASP.", "Sm's empty 4f level may really lie below the conduction band, and narrow the gap."], "values": {"band_gap_eV": 7.43, "gap_type": "indirect", "valence_top_at": "zone-boundary point k = (0, 0, 0.5)", "conduction_bottom_at": "Γ", "least_direct_gap_eV": 7.49, "least_direct_gap_at": "Γ"}, "structure": {"cell": {"a": 6.961, "b": 7.729, "c": 8.563, "alpha": 73.49, "beta": 73.52, "gamma": 82.51}, "sites": [["K", "2i", 0.2076, 0.2181, 0.038], ["Sm", "2i", 0.2253, 0.1292, 0.5117], ["H", "2i", 0.3137, 0.6974, 0.0792], ["P", "2i", 0.1467, 0.5385, 0.639], ["P", "2i", 0.3286, 0.7291, 0.8152], ["P", "2i", 0.3296, 0.8082, 0.3412], ["O", "2i", 0.0421, 0.3455, 0.3358], ["O", "2i", 0.1348, 0.9277, 0.3699], ["O", "2i", 0.1345, 0.3387, 0.6759], ["O", "2i", 0.1938, 0.891, 0.7622], ["O", "2i", 0.2571, 0.6415, 0.009], ["O", "2i", 0.278, 0.6024, 0.4489], ["O", "2i", 0.2831, 0.564, 0.7514], ["O", "2i", 0.4173, 0.8003, 0.1626], ["O", "2i", 0.4498, 0.2475, 0.2427], ["O", "2i", 0.4644, 0.869, 0.426]], "relaxed_in": "r²SCAN", "starting_structure": "a calculated one from the Materials Project"}, "ground_state": {"method": "r²SCAN", "program": "our DFT code", "energy_above_hull_meV_per_atom": 0, "band_gap_eV": 6.32, "magnetic_order_without_4f_moments": "none"}, "notes_on_the_results": {"on_the_method": {"known_error": "In our tests on 19 crystals other than halides to which it gave over 6 eV, HSE06 missed the measured gap, mostly an edge of absorption, by 0.65 eV on average, and was usually too narrow."}}, "run_times": {"this_property": ["Our DFT code, HSE06 single point with band energies (32 atoms, 12 k-points, bands at 4 k-points): 2.9 min on 16 vCPUs (AMD EPYC)."]}}